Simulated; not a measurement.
{"fragment": "C2H4", "formula": "C2H4", "covered_by": "N*, 6 in the cell, or 5.8 a nm²", "face": "Ir(111)", "about": "Part of a network of reactions for the thermal atomic layer deposition of Ir on itself. The slab was cut from the crystal at rev-vdW-DF2's lattice (a = 3.859 Å), and is 11.1 Å thick, with its lowest 67% of atoms held. In rev-vdW-DF2's tests of this slab with Cl, CO and an adatom, a finer k-mesh than the energies' moved an energy of adsorption by up to 0.02 eV (1.0%), a wider cell (where the site was the same) by 0.05 eV (2.3%), and more held layers by 0.06 eV (2.9%), where the percentages are of those energies' mean size.", "method": "Plane-wave PAW DFT in our DFT code. rev-vdW-DF2 made the structures and vibrations, from starts that learned potentials proposed, and r²SCAN+rVV10, optB88-vdW and RPBE are single points on those structures. optB88-vdW is close kin to rev-vdW-DF2, so their agreement shows little. RPBE has no dispersion, so it binds large fragments too weakly, to the slab and to each other. A star marks what is adsorbed. Energies are electronic, with no zero-point energy unless they say so. PET-MAD ran with D3 dispersion. The slab is Ir96, with its lowest 64 atoms held, in a cell of 1.03 nm² by 27.5 Å, with a dipole correction. Its k-mesh is 2×2 shifted for structures and 3×3 shifted for energies, which are extrapolated from a Gaussian smearing of 0.2 eV. Each energy had a search for lower electronic states. rev-vdW-DF2's also tested for a magnet, and the other methods have spin only where it found one. In a bond or a structure the slab's atoms are marked (s) and the layer's (l), and z is from the slab's highest atom under the layer alone. Atoms count as bonded within 1.22 times the sum of their covalent radii plus 0.1 Å, and hollows of different stacking aren't told apart. Wavenumbers are with the slab held still, so by the reduced mass the stretch of a bond to one of its atoms is too low, by up to about half where that atom is much the lighter. The layer is held still too, so the stretch of a heavy atom's bond to one of its light atoms can be several times too low. The layer's copies are spectators, and whatever the equation names is added to them. Every structure has that same count, which stay whole on the slab but are arranged anew, and its energy is taken against the layer alone, as its own search arranged it, which needn't be the lowest way. What is added can squeeze the spectators into the rest of a small cell, which can cost more than on a wide face at this coverage. Only a metal atom that is added, bare or in a complex, may bond to spectators, and not if one of its ligands is their like. Any other bond to one counts as another species, and so as another step. Whether such a layer would form, or last at a process's temperature, isn't tested here.", "the_layer_alone_in_rev-vdW-DF2": {"copies_by_their_bonds": {"N to 3 Ir": 6}}, "known_errors": ["Against 9 binding energies of H, O and small molecules on Ru, Rh and Ir, derived from measurements, the mean absolute error was 0.33 eV (29% of the mean size) in rev-vdW-DF2, 0.49 (43%) in r²SCAN+rVV10, 0.33 (29%) in optB88-vdW and 0.29 (25%) in RPBE. In rev-vdW-DF2, all of them were too strong. RPBE's error is mostly that of NH₃ and two alkanes, which it binds too weakly or not at all. In rev-vdW-DF2, 7 differences between them of over 0.2 eV (0.61 on average) were 25% off, and 100% had the right sign. So rev-vdW-DF2 missed our pass mark (0.2 eV and 25%, with differences under 50% off and 85% right in sign). Trends between faces are barely tested. No measured case had a halogen, a precursor or a large ligand, or was on Mo or a compound.", "That check is of clean faces. Among spectators only two values were checked, water's binding among O on Ru and CO's barrier to burning among O on Rh (with 0.44 of a layer, against the measured 0.5), and the mean absolute error was 0.18 eV (20% of the mean size) in rev-vdW-DF2, 0.33 (37%) in r²SCAN+rVV10, 0.18 (21%) in optB88-vdW and 0.27 (30%) in RPBE. These are too few for a pass.", "A lower arrangement may exist. A fragment that is no step's reactant has seldom had such a start.", "Of 161 random states and tops on covered faces, a search twice as long from another seed found one lower by over 0.1 eV for 29 (18%), by 1.12 eV at most, and only a higher one for 25. It found one for 1 of the 2 that had none.", "In 14 random cases with no spin in the narrower cells, VASP's r²SCAN+rVV10 gave the saddles' heights over their two ends within 0.008 eV of this program's on average (1.0% of their mean size), and 0.04 eV at worst."], "search": "The learned potential PET-MAD relaxed 72 starts, and then 32 changes to the lowest. Some were set aside, as it bonded to a spectator (3 starts). Another learned potential relaxed the lowest again. DFT relaxed 4 of the proposed structures.", "reaction": "C2H4(g) → C2H4*", "its_energy_eV": {"covered": {"rev-vdW-DF2": -1.14, "r²SCAN+rVV10": -1.37, "optB88-vdW": -1.08, "RPBE": -0.23, "range": "1.14 eV, 119% of their mean size (0.29 eV without RPBE)", "signs": "agree"}, "clean": {"rev-vdW-DF2": -1.39, "r²SCAN+rVV10": -1.6, "optB88-vdW": -1.35, "RPBE": -0.61}}, "rise_from_the_clean_face_eV": {"rev-vdW-DF2": 0.25, "r²SCAN+rVV10": 0.23, "optB88-vdW": 0.27, "RPBE": 0.37, "range": "0.14 eV, 50% of their mean size (0.04 eV without RPBE)", "signs": "agree"}, "in_rev-vdW-DF2": {"bonded": "C to 1 Ir (×2)", "bonded_on_the_clean_face": "C to 1 Ir (×2)", "bonds_to_the_slab_Å": {"C1–Ir(s)": [2.16], "C4–Ir(s)": [2.15]}, "own_bonds_Å": {"C1–H2": 1.1, "C1–H3": 1.1, "C1–C4": 1.5, "C4–H5": 1.1, "C4–H6": 1.1}, "bader_charge_e": -0.05, "bader_charges_e": {"C1": -0.11, "H2": 0.04, "H3": 0.04, "C4": -0.11, "H5": 0.04, "H6": 0.05}, "work_function_eV": {"the_layer_alone": 6.12, "with_it": 5.73}, "wavenumbers_cm-1": "164 186 195 423 529 662 774 933 977 1033 1054 1175 1389 1410 2964 2970 3026 3047", "to_the_nearest_spectators_Å": ["H6–N(l) 2.57", "H3–N(l) 2.71", "H5–N(l) 3.26"], "structure_Å": "C1 0.00 0.00 2.01; H2 1.00 0.07 2.45; H3 -0.56 -0.85 2.42; C4 -0.76 1.29 1.99; H5 -0.22 2.14 2.42; H6 -1.78 1.22 2.41; Ir(s) 0.32 -0.52 -0.07; Ir(s) -1.05 1.77 -0.09; N(l) -3.79 0.32 1.08; N(l) -2.44 -2.23 1.05; N(l) -1.01 5.00 1.06"}, "run_times": ["a search for a fragment's layers with the learned potential PET-MAD (116 atoms): 1,474 s on 16 vCPUs (AMD EPYC).", "anneals by molecular dynamics, and relaxations with a learned potential, and not DFT (102 atoms): 120 s on one shared H100.", "relaxations with a learned potential, and not DFT, 2 runs (102 to 108 atoms): 1 s each on one shared H100.", "rev-vdW-DF2 relaxation of a slab in our DFT code, 8 runs (102 to 108 atoms): 79 to 208 s each on 16 vCPUs (AMD EPYC, Intel Xeon).", "rev-vdW-DF2 single point on a slab in our DFT code, with a search for lower electronic states, 3 runs (102 to 108 atoms): 48 to 541 s each on 16 vCPUs (AMD EPYC).", "a search for a fragment's poses with the learned potential PET-MAD (102 atoms): 135 s on 16 vCPUs (AMD EPYC).", "a search for a fragment's poses among spectators with the learned potential PET-MAD (108 atoms): 274 s on 16 vCPUs (AMD EPYC).", "r²SCAN+rVV10 single point on a slab in our DFT code, with a search for lower electronic states, 2 runs (102 to 108 atoms): 267 to 278 s each on 16 vCPUs (AMD EPYC).", "optB88-vdW single point on a slab in our DFT code, with a search for lower electronic states, 2 runs (102 to 108 atoms): 83 to 125 s each on 16 vCPUs (AMD EPYC).", "RPBE single point on a slab in our DFT code, with a search for lower electronic states, 2 runs (102 to 108 atoms): 47 to 142 s each on 16 vCPUs (AMD EPYC, Intel Xeon).", "rev-vdW-DF2 force constants of an adsorbate by finite differences in our DFT code (108 atoms): 752 s on 16 vCPUs (AMD EPYC)."]}